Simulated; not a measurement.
{"formula": "TaV4B6", "space_group": "Cmmm", "property": "electric field gradients and quadrupole couplings", "method": {"name": "r²SCAN", "program": "dft", "known_error": "In our tests on 74 crystals, 83 quadrupole couplings of various elements lay typically 10% from the measured ones, and within 25% four times in five, though small ones can be far off."}, "notes": ["The gradients are for atoms at rest. Vzz is the tensor's principal value of largest size. A coupling is the size of eQVzz/h, for the isotope's tabulated quadrupole moment Q (Stone, IAEA, INDC(NDS)-0833, 2021). A site's number counts its element's sites in the structure's order.", "Spin–orbit coupling is left out, which can move the gradients at and beside Ta. In our tests it moved some heavy elements' by next to nothing, and Bi's in Bi₂Se₃ by over half."], "caution": "Some of these results are doubtful; see the notes after them.", "values": {"sites": {"Ta": {"Vzz_1e21_V_per_m2": 6.61, "asymmetry": 0.82, "isotope": "181Ta", "quadrupole_coupling_size_MHz": 506, "highest_NQR_line_MHz": 101}, "V1": {"Vzz_1e21_V_per_m2": -1.66, "asymmetry": 0.45, "isotope": "51V", "quadrupole_coupling_size_MHz": 2.09, "highest_NQR_line_MHz": 0.438}, "V2": {"Vzz_1e21_V_per_m2": -2.1, "asymmetry": 0.53, "isotope": "51V", "quadrupole_coupling_size_MHz": 2.63, "highest_NQR_line_MHz": 0.548}, "B1": {"Vzz_1e21_V_per_m2": 0.17, "asymmetry": 0.23, "Vzz_axis": "along a", "isotope": "11B", "quadrupole_coupling_size_MHz": 0.166, "highest_NQR_line_MHz": 0.084}, "B2": {"Vzz_1e21_V_per_m2": -0.04, "asymmetry": 0.39, "Vzz_axis": "along c", "isotope": "11B", "quadrupole_coupling_size_MHz": 0.044, "highest_NQR_line_MHz": 0.022}, "B3": {"Vzz_1e21_V_per_m2": -0.26, "asymmetry": 0.94, "Vzz_axis": "along c", "isotope": "11B", "quadrupole_coupling_size_MHz": 0.255, "highest_NQR_line_MHz": 0.145}}}, "structure": {"cell": {"a": 3.006, "b": 21.34, "c": 3.106}, "sites": [["Ta", "2a", 0, 0, 0], ["V", "4i", 0, 0.3815, 0], ["V", "4j", 0, 0.1957, 0.5], ["B", "4i", 0, 0.2737, 0], ["B", "4j", 0, 0.0883, 0.5], ["B", "4j", 0, 0.4563, 0.5]], "relaxed_in": "r²SCAN", "starting_structure": "a calculated one from the Open Quantum Materials Database"}, "ground_state": {"method": "r²SCAN", "program": "dft", "energy_above_hull_meV_per_atom": 18, "magnetic_order": "none"}, "notes_on_the_results": {"notes": ["By Löwdin's projections, B1's p orbital along the axis of Vzz holds 0.85 electrons, and the two across it 0.95 each on average; B2's p orbital along the axis of Vzz holds 0.93 electrons, and the two across it 0.89 each on average; B3's p orbital along the axis of Vzz holds 0.95 electrons, and the two across it 0.85 each on average. These counts move charge from anions to cations, so they compare only between sites with like neighbours, and to about 0.03 electron. In our tests an imbalance of under 0.2 electron followed the gradient poorly.", "At Ta, V1 and V2, a coarser mesh of k-points may change the gradient by up to a quarter, or by 0.04 × 10²¹ V/m² where it is small.", "Where the asymmetry is near 1, Vzz's sign and axis say little."]}, "run_times": {"this_property": ["r²SCAN single point with electric field gradients (11 atoms, 2,520 k-points): 14 s on 16 vCPUs (AMD EPYC).", "r²SCAN single point with electric field gradients (11 atoms, 1,040 k-points): 24 s on 4 vCPUs (AMD EPYC).", "r²SCAN single point (11 atoms, 1,040 k-points): 33 s on 4 vCPUs (AMD EPYC).", "Together these used 7.5 vCPU-minutes."]}}